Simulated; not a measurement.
{"formula": "SrBiRuO6", "space_group": "P-31c", "property": "altermagnetism and spin splitting", "method": {"name": "r²SCAN", "program": "dft", "known_error": "Its classing of a given order agreed with a second analysis for all 137 antiferromagnets in our tests, so it is as sure as the calculated order and structure."}, "notes": ["These values belong to the calculated collinear order, which may well not be the real one, and another order would have others.", "The values leave out spin–orbit coupling.", "The remaining notes are on the crystal's structure and ground state.", "The magnetic orders were compared without spin–orbit coupling, which is strong on Ru, and can change which is lowest.", "r²SCAN can choose the wrong magnetic order, or give one to a crystal that really has none."], "caution": "The crystal's structure or ground state is in some doubt; see the notes after the results.", "values": {"is_altermagnet": false, "largest_spin_moment_within_a_sphere_μB": 1.46}, "structure": {"cell": {"a": 5.406, "c": 10.621}, "sites": [["Sr", "2b", 0, 0, 0], ["Bi", "2c", "1/3", "2/3", 0.25], ["Ru", "2d", "2/3", "1/3", 0.25], ["O", "12i", 0.0248, 0.3847, 0.6456]], "relaxed_in": "r²SCAN", "starting_structure": "a calculated one from the Alexandria database"}, "ground_state": {"method": "r²SCAN", "program": "dft", "energy_above_hull_meV_per_atom": 18, "magnetic_order": "antiferromagnetic"}, "notes_on_the_results": {"notes": ["In the calculated order, spins are opposed in 2/3 of the Ru–Ru pairs at 5.41 Å and in 1/3 at 6.16 Å. The real crystal's pattern can be another.", "It isn't an altermagnet, since a translation takes one spin's atoms to the other's, which makes the two spins' bands the same at every k-point. None of the orders that were searched is one.", "The remaining notes are on the crystal's structure and ground state.", "A non-collinear magnetic order, of which none was calculated, is likely to be lower.", "Without a U, the gap in r²SCAN of a compound with moments on an open d shell can be several times too narrow."]}}